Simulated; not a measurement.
{"formula": "Ba4Ag3Au", "space_group": "Pmm2", "property": "orbital make-up of the electronic states", "method": {"name": "r²SCAN, with Löwdin's projections of the states", "program": "our DFT code", "known_error": "In our tests on 61 crystals, our DFT code and VASP agreed within 0.05 eV on a centre and 1 point on a share nine times in ten, but another choice of orbitals often changes a share by 10 to 60% of itself, and typically moves a centre by 0.1 eV, or by 0.3 for an early metal's d and 0.7 for a metal's p."}, "notes": ["Our DFT code projects the states on free atoms' orbitals, made orthogonal by Löwdin's method, and our own script averages over energy, so counts and shares are approximate.", "A shell's centre is the mean energy of the middle 80% of its filled states, over all its element's atoms, and its marks are the means around their 10% and 90% points. Its count includes its share of the bonds, so a formally empty shell has one too.", "Energies are from the Fermi level, and states are counted down to −12 eV, or −17 for Ba 5p. A shell may have gaps between its marks, so its centre is a mean and needn't be a level. Weight in a distant band can pull a mark far out, and the centre too.", "Densities of states are of both spins, and are converged to about 5%, except beside narrow peaks and in dips. Those at the Fermi level are averaged over about 0.1 eV, so beside a steep edge they take in its tail.", "The rest of the states lies in shells that aren't named, such as most elements' outer s, or in no orbital, as between the atoms. Most metals' empty p shells aren't projected on, so their neighbours' counts and shares take in part of that weight.", "The empty d shell of Ba is projected on for the shares, and not for the counts.", "The d shell of Ba is wide enough to take in part of the neighbours' states, so its weight at the Fermi level can be too high.", "These states are calculated without spin–orbit coupling, which would split Au 5d and Ba 5p."], "caution": "The crystal's structure or ground state is in some doubt; see the notes after the results.", "structure": {"cell": {"a": 4.628, "b": 4.952, "c": 12.44}, "sites": [["Ba", "1a", 0, 0, 0], ["Ba", "1b", 0, 0.5, 0.2672], ["Ba", "1c", 0.5, 0, 0.4978], ["Ba", "1d", 0.5, 0.5, 0.7789], ["Ag", "1a", 0, 0, 0.7035], ["Ag", "1b", 0, 0.5, 0.571], ["Ag", "1c", 0.5, 0, 0.2041], ["Au", "1d", 0.5, 0.5, 0.0622]], "relaxed_in": "r²SCAN", "starting_structure": "a calculated one from the Alexandria database"}, "values": {"filled_shells": {"Ba 5p": {"electrons_per_atom": 6.0, "centre_eV": -14.44, "lower_mark_eV": -14.7, "upper_mark_eV": -14.3}, "Ag 4d": {"electrons_per_atom": 9.9, "centre_eV": -4.99, "lower_mark_eV": -5.4, "upper_mark_eV": -4.4}, "Au 5d": {"electrons_per_atom": 9.8, "centre_eV": -4.54, "lower_mark_eV": -5.2, "upper_mark_eV": -4.2}}, "states_at_the_fermi_level_per_eV_per_atom": 0.76, "mean_states_per_eV_per_atom_in_ranges_from_the_fermi_level": {"−1.5 to 0 eV": 0.35, "−0.3 to 0 eV": 0.7, "0 to 0.3 eV": 0.78, "0 to 1.5 eV": 1.18}, "shares_at_the_fermi_level_percent": {"Ba 5d": 65, "Ag 4d": 1, "Au 5d": 1, "the rest": 33}, "states_at_the_fermi_level_per_eV_per_atom_of_its_element": {"Ba 5d": 0.99, "Ag 4d": 0.028, "Au 5d": 0.042}}, "ground_state": {"method": "r²SCAN", "program": "our DFT code", "energy_above_hull_meV_per_atom": 5, "magnetic_order": "none"}, "notes_on_the_results": {"notes": ["Within 1.5 eV of the Fermi level the density of states, per eV and atom and averaged over about 0.1 eV, is highest (1.72) at +1.10 eV. Within 1.5 eV of the Fermi level it is lowest (0.057) at −1.25 eV.", "The remaining notes are on the crystal's structure and ground state.", "Another structure of this formula, one from OQMD in space group Pm, lies 5 meV per atom below the crystal."]}, "run_times": {"this_property": ["Our DFT code, r²SCAN single point with density of states, 2 runs (8 atoms, 168 k-points, 1,092-point k-mesh for the density of states): 48 to 53 s each on 16 vCPUs (AMD EPYC).", "Of these, the runs added for the analysis of the shells (methods run: r²SCAN) used 13 vCPU-minutes.", "Of these, the runs added for the analysis of the Fermi level (methods run: r²SCAN) used 14 vCPU-minutes.", "A calculation may also rest on runs that weren't added for it."]}}